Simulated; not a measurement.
{"step": "CH2C(CH2)O* → CH2C(CH)O* + H*", "face": "Pt(111)", "about": "Part of a network of reactions for the thermal atomic layer deposition of Pt on itself. The slab was cut from the crystal at rev-vdW-DF2's lattice (a = 3.954 Å), and is 6.8 Å thick, with its lowest 50% of atoms held. In rev-vdW-DF2's tests of this slab with Cl, CO and an adatom, a finer k-mesh than the energies' moved an energy of adsorption by up to 0.02 eV (1.5%), a wider cell (where the site was the same) by 0.03 eV (1.7%), and more held layers by 0.04 eV (2.7%), where the percentages are of those energies' mean size.", "method": "Plane-wave PAW DFT in our DFT code. rev-vdW-DF2 made the structures and vibrations, from starts that learned potentials proposed, and r²SCAN+rVV10, optB88-vdW and RPBE are single points on those structures. optB88-vdW is close kin to rev-vdW-DF2, so their agreement shows little, and RPBE has no dispersion, so it binds large fragments too weakly. A star marks what is adsorbed. Each fragment is alone in its cell on a clean face, where a film that grows is crowded and rough. Energies are electronic, with no zero-point energy unless they say so. The slab is Pt76, with its lowest 38 atoms held, in a cell of 1.29 nm² by 25 Å, with a dipole correction. Its k-mesh is 2×2 shifted for structures and 3×3 shifted for energies, which are extrapolated from a Gaussian smearing of 0.2 eV. Each energy had a search for lower electronic states. rev-vdW-DF2's also tested for a magnet, and the other methods have spin only where it found one. Wavenumbers are with the slab held still, so by the reduced mass the stretch of a bond to one of its atoms is too low, by up to about half where that atom is much the lighter. Reactants and products are each at their lowest found, and apart, from runs that aren't among those timed here. Atoms count as bonded within 1.22 times the sum of their covalent radii plus 0.1 Å, and hollows of different stacking aren't told apart.", "search": "The learned potential PET-MAD began 18 scans and 40 guesses with the bonds half made, and refined the lowest, which it also tried at 24 other places. Another learned potential climbed from 32 copies of the lowest tops. DFT tried 2 of the lowest paths, and a lower one may exist. Moves between sites and conformers are taken to be faster than the step. One calculator jumped between all these structures, which is the likely cause of any warning on its trajectory's energy.", "known_errors": ["Against 15 barriers of small molecules on Ru, Rh, Ir and NiAl, derived from measurements (three are those of functionals that match molecular beams, one of them RPBE), the mean absolute error was 0.41 eV (46% of the mean size) in rev-vdW-DF2, 0.50 (55%) in r²SCAN+rVV10, 0.35 (39%) in optB88-vdW and 0.16 (18%) in RPBE. On average rev-vdW-DF2 put the 7 from the gas 0.56 eV (77%) too low, the 5 splittings on the surface 0.29 eV (31%) too low and the 3 recombinations 0.28 eV (22%) too high. In rev-vdW-DF2, 29 differences between them of over 0.2 eV (0.87 on average) were 58% off, and 86% had the right sign. So rev-vdW-DF2 missed our pass mark (0.2 eV and 25%, with differences under 50% off and 85% right in sign). RPBE met it. Trends between faces are barely tested. No measured case had a halogen, a precursor or a large ligand, or was on Mo or a silicide.", "A random 162 steps were searched again on PET-MAD alone, about three times as hard and from another seed. In rev-vdW-DF2 its top was over 0.1 eV lower (about 14% of a typical barrier) in 24, and that much higher in 11. Only 10 of the lower ones were converged saddles that lead to the products, and those were at most 0.5 eV lower.", "As a test of the program alone, VASP made r²SCAN+rVV10 single points on the same structures for 1099 steps of smaller fragments without spin. Its barriers differed from our DFT code's by a mean 0.004 eV (0.6% of their mean size), and by at most 0.03."], "outcome": "The top is a saddle that was converged on DFT's forces, with a negative curvature along its mode. DFT relaxations from its two sides gave the structures before and after it. Those could stop at 0.05 eV/Å, so either may be a shelf and no true minimum.", "top_above_the_reactants_eV": {"rev-vdW-DF2": 0.97, "r²SCAN+rVV10": 1.06, "optB88-vdW": 1.05, "RPBE": 0.82, "range": "0.24 eV, 25% of their mean size (0.09 eV without RPBE)"}, "reaction_energy_eV": {"rev-vdW-DF2": 0.32, "r²SCAN+rVV10": 0.36, "optB88-vdW": 0.41, "RPBE": 0.17, "range": "0.24 eV, 76% of their mean size (0.09 eV without RPBE)", "signs": "agree"}, "rates": {"about": "By transition-state theory, at kT/h over the highest in free energy of the top and the two sides, with no tunnelling, diffusion or count of equivalent paths. Where two fragments meet, a constant is per site, and is to be multiplied by both coverages. The adsorbate's atoms vibrate harmonically on a rigid slab, with imaginary modes and those under 50 cm⁻¹ raised to that, which understates the entropy of what is loosely bound.", "°C": [200, 300, 400], "forward": {"rev-vdW-DF2_zero_point_change_to_the_top_eV": -0.16, "rev-vdW-DF2_prefactor_over_the_top_at_300_°C_per_s": "1.6e+13", "log10_rate_constant_per_s": {"rev-vdW-DF2": [4.5, 6.1, 7.2], "r²SCAN+rVV10": [3.5, 5.3, 6.5], "optB88-vdW": [3.6, 5.4, 6.6], "RPBE": [6.0, 7.4, 8.3], "range": [2.5, 2.1, 1.8], "range_without_RPBE": [1.0, 0.8, 0.7]}}, "backward": {"rev-vdW-DF2_zero_point_change_to_the_top_eV": 0.02, "rev-vdW-DF2_prefactor_over_the_top_at_300_°C_per_s": "7.2e+12", "log10_rate_constant_per_s": {"rev-vdW-DF2": [5.7, 7.0, 7.9], "r²SCAN+rVV10": [5.1, 6.5, 7.5], "optB88-vdW": [5.7, 7.0, 7.9], "RPBE": [5.6, 6.9, 7.8], "range": [0.6, 0.5, 0.4], "range_without_RPBE": [0.6, 0.5, 0.4]}}}, "in_rev-vdW-DF2": {"apart": {"CH2C(CH2)O*": "C to 1 Pt (×2); O to 1 Pt", "CH2C(CH)O*": "C to 2 Pt; C to 1 Pt", "H*": "H to 3 Pt"}, "along_the_path": {"before": {"eV_against_the_top_on_the_structures_mesh": -0.99, "parting_C5–H7_Å": 1.1, "bonded": "C to 1 Pt (×2); O to 1 Pt"}, "top": {"eV_against_the_top_on_the_structures_mesh": 0.0, "parting_C5–H7_Å": 1.55, "bonded": "C to 1 Pt; C to 2 Pt; H to 1 Pt"}, "after": {"eV_against_the_top_on_the_structures_mesh": -0.55, "parting_C5–H7_Å": 3.0, "bonded": "C to 1 Pt; C to 2 Pt; H to 2 Pt"}}, "at_the_top": {"bonds_to_the_slab_Å": {"C1–Pt(s)": [2.07], "C5–Pt(s)": [2.08, 2.18], "H7–Pt(s)": [1.62]}, "own_bonds_Å": {"C1–H2": 1.1, "C1–H3": 1.1, "C1–C4": 1.5, "C4–C5": 1.51, "C5–H6": 1.1, "C4–O8": 1.22}, "bader_charge_e": -0.07, "bader_charges_e": {"C1": -0.09, "H2": 0.06, "H3": 0.05, "C4": 0.98, "C5": -0.19, "H6": 0.09, "H7": 0.07, "O8": -1.05}, "work_function_eV": {"clean": 5.95, "with_it": 5.96}, "d_band_centre_of_the_bonded_atoms_when_clean_eV": -2.18, "largest_move_of_a_slab_atom_Å": 0.19, "wavenumbers_cm-1": "758i 71 105 147 256 358 392 447 536 612 660 730 784 979 1019 1081 1128 1158 1369 1653 1952 2929 2992 3022", "structure_Å": "C1 0.00 0.00 2.17; H2 0.88 0.47 2.63; H3 -0.90 0.56 2.48; C4 -0.12 -1.43 2.60; C5 -0.90 -2.39 1.73; H6 -1.19 -3.30 2.28; H7 -2.29 -1.72 1.80; O8 0.40 -1.86 3.62; Pt(s) 0.06 0.09 0.10; Pt(s) -2.24 -1.64 0.18; Pt(s) 0.35 -2.78 0.11"}}, "run_times": ["a search for a fragment's poses with the learned potential PET-MAD (84 atoms): 524 s on 16 vCPUs (AMD EPYC).", "a search for a step's saddles with the learned potential PET-MAD (84 atoms): 1,116 s on 16 vCPUs (AMD EPYC).", "rev-vdW-DF2 search for a saddle and its ends in our DFT code, with the learned potential PET-MAD choosing the steps (84 atoms): 1,114 s on 16 vCPUs (AMD EPYC).", "rev-vdW-DF2 relaxation of a slab in our DFT code (76 atoms): 85 s on 16 vCPUs (Intel Xeon).", "rev-vdW-DF2 single point on a slab in our DFT code, with a search for lower electronic states, 3 runs (76 to 84 atoms): 26 to 1,083 s each on 16 vCPUs (AMD EPYC, Intel Xeon).", "r²SCAN+rVV10 single point on a slab in our DFT code, with a search for lower electronic states, 2 runs (76 to 84 atoms): 201 to 250 s each on 16 vCPUs (AMD EPYC).", "optB88-vdW single point on a slab in our DFT code, with a search for lower electronic states, 2 runs (76 to 84 atoms): 98 to 106 s each on 16 vCPUs (AMD EPYC).", "RPBE single point on a slab in our DFT code, with a search for lower electronic states, 2 runs (76 to 84 atoms): 88 to 100 s each on 16 vCPUs (Intel Xeon).", "searches for saddles and their ends with a learned potential, and not DFT (84 atoms): 19 s on one shared H100.", "rev-vdW-DF2 force constants of an adsorbate by finite differences in our DFT code, 2 runs (84 atoms): 968 to 1,106 s each on 16 vCPUs (Intel Xeon)."]}